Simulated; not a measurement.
{"material": "amorphous SiO₂/largely crystalline HfO₂ with an oxide layer of Ge, at 10.9×10¹⁴ cations/cm²", "family": "thinner and thicker dipole layers between amorphous silica and largely crystalline hafnia", "design": {"dopant": "Ge", "codopant": null, "share": 50, "cations": 12}, "added_cations_1e14_per_cm2": {"Ge": 10.88}, "method": "Learned potentials made this structure. NEP89 quenched the two films, and PET-MAD relaxed them, and then, with every mass set to 25 u, melted the middle of the stack at 5000 K, held it at 3200 K for 4.5 ps, cooled it to 1400 K in 9 ps and then to 100 K, and relaxed it. r²SCAN at 500 eV (PAW, Γ point, dipole correction) then relaxed it for up to 12 steps, towards 0.12 eV/Å. Atoms tagged 0 stayed where the potentials put them, and those tagged 2 moved as one body. The undoped stacks' and crystalline oxides' values were calculated beforehand in the DFT code, with the same PAW files. A threshold shift is the vacuum step of a blank, which is the same stack with a layer of HfO₂, less this stack's. The blank's layer has as many cations as this one. What HSE06 adds to the blank is taken from a blank with eight. No cell was tested for whether bonds still join the silica to the hafnia.", "check_against_measurements": "At this dose the method failed its check. With La, Al and Y, mean shifts from the blank were 0.37 V off, where predicting no shift gives 0.29, though the three came out in the measured order. From the stack with no layer, which wasn't the check's zero, they were 0.20 V off. The measured values were interpolated or scaled from other doses, and the other elements and quantities are unchecked at this one. No measured shift was compared for Ge.", "limits": "There is no silicon channel, gate metal or fixed charge, and the layer was put at the interface by hand. The potentials have no explicit long-range electrostatics. PET-MAD's energies favour large dipoles more than r²SCAN's do, so it probably exaggerates differences between layers. The slab's free faces can set its gap. The melt's height is fixed by an assumed volume for each oxide, which the added thickness mostly repeats.", "note": "This is one small glass. Its step scatters from glass to glass by 0.6 to 1.2 V, depending on the layer, so only the mean of many is a prediction. A state's shares are as the DFT code divides it among the atoms, and another division would give other shares.", "zero_of_the_shifts": "The blank only adds HfO₂ to HfO₂, which should shift nothing, yet its vacuum step lies 0.41 ± 0.05 V from that of the stack with no layer, for an unknown cause. So the zero of these shifts is unsure by about that much, and those from the blank were mostly more negative than the measured ones. This layer's mean shift is negative from the blank and positive from the stack with no layer, so the calculation doesn't show which way it moves a threshold.", "threshold_shift_of_all_cells_V": {"mean": -0.323, "standard_error": 0.074, "cells": 127, "mean_from_the_stack_with_no_layer": 0.088}, "r2SCAN": {"vacuum_step_hafnia_less_silica_eV": -0.964, "slab_gap_eV": 3.55, "highest_filled_state_shares": {"O": 0.94, "Si": 0.0, "Hf": 0.05, "Ge": 0.01}, "lowest_empty_state_shares": {"O": 0.61, "Si": 0.03, "Hf": 0.05, "Ge": 0.3}, "threshold_shift_V": -0.047, "largest_force_left_eV_per_angstrom": 0.077, "dopants": {"Ge": {"effective_coordination_number": 4.33, "oxygen_bond_angstrom": 1.784, "share_of_its_oxygens_on_Si": 0.33, "share_of_its_oxygens_on_Hf": 0.46}}, "Si_O_Si_bridges": 41, "oxygens_on_one_Si": 14, "O_O_bonds": 0}, "structure_from_the_learned_potentials": {"cell_angstrom": [10.5, 10.5, 30.0], "elements": "O O Si O O O O O O Si Si O Si Si Si O O O Si O O O Si O O O Si Si O O Si O O O Si O Si O O Si O O O O O Si O Si O Si Si O O Si Si Si O O O O O Si O O O O Si Si O O O O Hf O O Hf Hf O O Hf O O O Hf O O O O O O O O O Hf O O O Hf Hf O O Hf O Hf O O Hf O Hf O Hf O O O Hf O Hf Hf O O O O O Hf Hf O Hf Hf Hf Hf O O O O O O Hf O O O O Hf O O Ge Ge O O Ge Ge O Ge Ge O Ge Ge Ge O O O O O O O O O O O O Ge O O O O O O O Ge Ge O", "tags": "011110111000001011111011111000010110111000100010011000110110111011010101211221211111222112112222112221111222212121111222221121121111112211222222111111111111111111111111111111111111", "positions_angstrom": [[4.499, 5.243, 7.862], [2.139, 2.52, 9.233], [7.59, 2.306, 17.56], [8.117, 1.35, 13.785], [4.133, 8.035, 11.762], [5.368, 9.921, 7.691], [0.414, 8.322, 14.67], [8.928, 0.308, 10.248], [0.068, 6.113, 9.898], [0.792, 3.009, 8.512], [7.914, 2.068, 6.238], [8.447, 5.785, 8.371], [2.76, 0.124, 5.497], [0.438, 2.083, 5.727], [8.976, 6.438, 9.813], [2.792, 8.955, 5.084], [1.744, 4.203, 11.08], [8.77, 8.076, 10.173], [1.456, 5.774, 10.648], [6.376, 6.7, 12.576], [2.692, 6.192, 9.669], [0.823, 3.657, 5.342], [4.991, 6.682, 11.756], [5.89, 1.279, 9.668], [7.708, 9.596, 12.264], [8.738, 2.693, 11.529], [0.949, 0.054, 12.273], [3.788, 9.513, 7.885], [1.086, 4.467, 7.793], [6.609, 2.054, 5.232], [2.963, 7.455, 5.915], [5.288, 6.352, 10.183], [4.731, 3.863, 5.607], [6.055, 2.286, 12.111], [4.153, 5.511, 9.384], [4.02, 1.155, 5.079], [2.892, 3.181, 10.48], [10.266, 9.435, 12.036], [8.169, 9.343, 14.89], [8.201, 5.135, 6.914], [9.337, 1.757, 5.484], [6.716, 5.608, 6.345], [0.547, 1.33, 11.348], [8.079, 3.522, 6.942], [2.84, 0.066, 7.116], [6.01, 0.874, 8.107], [4.168, 4.039, 10.024], [5.057, 2.26, 5.765], [9.622, 5.495, 6.144], [9.65, 1.747, 10.624], [5.151, 1.416, 11.117], [3.342, 8.028, 7.392], [1.396, 0.926, 5.037], [5.08, 5.308, 6.332], [3.705, 9.446, 11.121], [7.784, 5.895, 12.585], [7.493, 1.018, 7.428], [2.324, 9.877, 11.824], [1.789, 1.402, 16.787], [1.676, 6.366, 5.932], [3.621, 1.994, 11.286], [7.505, 10.325, 13.702], [9.98, 2.766, 9.403], [4.261, 6.503, 5.534], [3.526, 9.5, 9.504], [8.25, 5.682, 11.047], [0.707, 5.04, 6.281], [8.911, 9.417, 11.123], [0.707, 1.94, 7.309], [2.335, 3.806, 17.146], [5.08, 1.998, 7.378], [5.961, 0.044, 14.238], [9.004, 4.623, 23.424], [5.493, 10.168, 21.286], [6.32, 5.573, 18.969], [3.752, 2.037, 24.529], [7.252, 2.037, 24.531], [2.952, 7.133, 14.544], [5.501, 5.986, 24.904], [2.114, 8.866, 19.549], [2.001, 10.141, 21.273], [0.668, 0.026, 19.146], [5.617, 4.831, 21.266], [10.453, 6.9, 17.807], [0.248, 8.76, 23.148], [9.005, 3.181, 24.953], [3.752, 8.759, 23.145], [0.674, 5.4, 19.016], [8.857, 1.293, 17.74], [3.756, 6.037, 22.946], [6.621, 5.89, 16.12], [9.079, 7.416, 21.409], [7.246, 8.758, 23.146], [8.996, 9.872, 23.431], [7.25, 6.039, 22.946], [8.997, 0.737, 24.904], [1.85, 4.848, 21.29], [0.198, 6.188, 20.93], [5.5, 9.876, 23.434], [7.256, 3.509, 23.138], [2.001, 3.179, 24.947], [0.21, 1.188, 20.835], [1.382, 6.185, 16.35], [5.343, 3.761, 19.511], [3.486, 2.305, 18.973], [0.252, 6.04, 22.944], [5.504, 4.625, 23.422], [5.5, 0.74, 24.91], [0.249, 7.282, 24.534], [8.995, 4.966, 21.267], [3.75, 7.283, 24.534], [4.006, 1.38, 15.843], [8.996, 8.427, 24.958], [3.632, 4.853, 19.427], [7.71, 9.785, 17.308], [2.059, 7.413, 21.045], [7.332, 6.212, 20.861], [0.25, 2.036, 24.528], [2.0, 5.984, 24.9], [3.754, 3.508, 23.136], [2.0, 0.737, 24.901], [0.248, 0.788, 22.945], [7.591, 3.613, 16.669], [7.202, 1.151, 20.732], [7.246, 7.283, 24.535], [8.828, 6.849, 13.394], [1.877, 3.777, 19.516], [2.0, 9.871, 23.429], [5.452, 8.849, 19.698], [3.744, 6.334, 20.833], [5.421, 7.384, 21.142], [8.949, 2.051, 20.961], [5.376, 2.192, 20.857], [9.054, 10.108, 21.104], [3.758, 0.788, 22.947], [2.0, 8.426, 24.957], [3.657, 1.002, 20.817], [1.969, 2.255, 20.986], [7.247, 0.789, 22.948], [0.252, 3.509, 23.134], [5.497, 8.43, 24.963], [2.004, 4.623, 23.422], [9.0, 5.986, 24.902], [5.503, 3.183, 24.949], [7.172, 6.496, 17.66], [9.242, 7.855, 14.739], [7.672, 4.43, 13.299], [3.79, 7.686, 19.222], [5.636, 1.424, 15.256], [1.862, 7.946, 15.695], [2.641, 9.536, 15.456], [1.384, 0.218, 15.418], [5.891, 4.286, 16.029], [9.019, 7.178, 16.313], [9.023, 8.654, 20.105], [2.584, 4.963, 15.828], [7.574, 2.753, 12.804], [5.064, 3.342, 17.37], [9.145, 9.037, 18.313], [8.647, 6.303, 18.628], [7.057, 2.603, 19.06], [4.935, 10.39, 11.579], [7.338, 8.094, 19.982], [0.396, 2.483, 18.909], [4.289, 5.046, 15.574], [1.958, 4.588, 14.214], [0.171, 7.876, 19.653], [1.437, 6.56, 12.075], [1.474, 8.314, 17.488], [3.423, 2.365, 17.188], [1.026, 0.672, 13.782], [6.494, 8.192, 17.567], [3.76, 10.166, 19.322], [5.946, 3.041, 14.685], [10.369, 0.058, 16.307], [4.034, 5.559, 12.446], [6.701, 1.125, 16.672], [2.556, 5.974, 13.285], [0.199, 1.082, 17.787], [6.871, 10.423, 19.052]]}, "structure_after_r2SCAN": {"cell_angstrom": [10.5, 10.5, 30.0], "elements": "O O Si O O O O O O Si Si O Si Si Si O O O Si O O O Si O O O Si Si O O Si O O O Si O Si O O Si O O O O O Si O Si O Si Si O O Si Si Si O O O O O Si O O O O Si Si O O O O Hf O O Hf Hf O O Hf O O O Hf O O O O O O O O O Hf O O O Hf Hf O O Hf O Hf O O Hf O Hf O Hf O O O Hf O Hf Hf O O O O O Hf Hf O Hf Hf Hf Hf O O O O O O Hf O O O O Hf O O Ge Ge O O Ge Ge O Ge Ge O Ge Ge Ge O O O O O O O O O O O O Ge O O O O O O O Ge Ge O", "tags": "011110111000001011111011111000010110111000100010011000110110111011010101211221211111222112112222112221111222212121111222221121121111112211222222111111111111111111111111111111111111", "positions_angstrom": [[4.499, 5.243, 7.862], [2.162, 2.503, 9.19], [7.494, 1.791, 17.525], [8.122, 1.073, 13.79], [4.238, 7.945, 11.764], [5.368, 9.921, 7.691], [0.497, 8.004, 14.613], [9.022, 0.208, 10.25], [0.097, 6.013, 9.927], [0.792, 3.009, 8.512], [7.914, 2.068, 6.238], [8.447, 5.785, 8.371], [2.76, 0.124, 5.497], [0.438, 2.083, 5.727], [9.006, 6.342, 9.823], [2.792, 8.955, 5.084], [1.795, 4.129, 11.078], [8.833, 7.97, 10.149], [1.496, 5.702, 10.662], [6.451, 6.552, 12.578], [2.729, 6.128, 9.686], [0.823, 3.657, 5.342], [5.069, 6.575, 11.758], [5.908, 1.25, 9.658], [7.769, 9.392, 12.201], [8.813, 2.512, 11.648], [1.024, -0.094, 12.274], [3.788, 9.513, 7.885], [1.086, 4.467, 7.793], [6.609, 2.054, 5.232], [2.963, 7.455, 5.915], [5.347, 6.269, 10.177], [4.731, 3.863, 5.607], [6.104, 2.189, 12.072], [4.19, 5.452, 9.395], [4.02, 1.155, 5.079], [2.927, 3.113, 10.45], [10.334, 9.304, 12.023], [8.187, 9.023, 14.827], [8.201, 5.135, 6.914], [9.337, 1.757, 5.484], [6.716, 5.608, 6.345], [0.633, 1.212, 11.386], [8.079, 3.522, 6.942], [2.84, 0.066, 7.116], [6.01, 0.874, 8.107], [4.208, 3.962, 9.991], [5.057, 2.26, 5.765], [9.622, 5.495, 6.144], [9.73, 1.646, 10.676], [5.169, 1.346, 11.101], [3.342, 8.028, 7.392], [1.396, 0.926, 5.037], [5.08, 5.308, 6.332], [3.776, 9.342, 11.112], [7.828, 5.69, 12.553], [7.493, 1.018, 7.428], [2.389, 9.73, 11.812], [1.79, 0.891, 16.83], [1.676, 6.366, 5.932], [3.641, 1.92, 11.258], [7.546, 10.045, 13.664], [10.034, 2.707, 9.472], [4.261, 6.503, 5.534], [3.559, 9.446, 9.503], [8.261, 5.518, 11.0], [0.707, 5.04, 6.281], [8.991, 9.301, 11.096], [0.707, 1.94, 7.309], [2.257, 3.338, 16.996], [5.08, 1.998, 7.378], [5.976, -0.319, 14.132], [8.84, 4.011, 23.344], [5.348, 9.589, 21.216], [6.198, 5.029, 18.912], [3.588, 1.424, 24.449], [7.088, 1.425, 24.451], [3.035, 6.768, 14.597], [5.338, 5.373, 24.824], [1.966, 8.311, 19.5], [1.842, 9.57, 21.208], [0.531, -0.512, 19.086], [5.465, 4.26, 21.192], [10.364, 6.363, 17.69], [0.084, 8.147, 23.068], [8.841, 2.569, 24.873], [3.588, 8.147, 23.065], [0.555, 4.855, 18.92], [8.731, 0.736, 17.671], [3.592, 5.425, 22.866], [6.584, 5.414, 16.057], [8.926, 6.842, 21.323], [7.083, 8.146, 23.066], [8.833, 9.259, 23.351], [7.086, 5.427, 22.866], [8.834, 0.125, 24.824], [1.678, 4.261, 21.206], [0.036, 5.612, 20.838], [5.336, 9.263, 23.354], [7.093, 2.896, 23.058], [1.837, 2.566, 24.867], [0.064, 0.62, 20.784], [1.364, 5.742, 16.261], [5.208, 3.187, 19.449], [3.412, 1.793, 18.879], [0.089, 5.427, 22.864], [5.341, 4.013, 23.342], [5.337, 0.128, 24.83], [0.085, 6.67, 24.454], [8.831, 4.388, 21.176], [3.587, 6.671, 24.454], [3.915, 1.069, 15.622], [8.832, 7.815, 24.878], [3.502, 4.303, 19.36], [7.543, 9.279, 17.249], [1.895, 6.836, 20.973], [7.182, 5.645, 20.81], [0.087, 1.424, 24.448], [1.836, 5.371, 24.82], [3.591, 2.895, 23.056], [1.837, 0.124, 24.821], [0.084, 0.176, 22.865], [7.53, 3.126, 16.679], [7.055, 0.578, 20.677], [7.083, 6.671, 24.455], [8.938, 6.624, 13.279], [1.745, 3.239, 19.426], [1.836, 9.258, 23.349], [5.302, 8.284, 19.633], [3.597, 5.772, 20.765], [5.272, 6.825, 21.086], [8.803, 1.474, 20.899], [5.224, 1.62, 20.803], [8.889, 9.521, 21.024], [3.594, 0.176, 22.867], [1.836, 7.814, 24.877], [3.511, 0.445, 20.748], [1.832, 1.68, 20.883], [7.084, 0.177, 22.868], [0.089, 2.896, 23.054], [5.334, 7.818, 24.883], [1.84, 4.01, 23.342], [8.837, 5.373, 24.822], [5.339, 2.571, 24.869], [7.029, 5.989, 17.635], [9.314, 7.576, 14.669], [7.68, 4.249, 13.301], [3.646, 7.126, 19.163], [5.582, 1.022, 15.161], [1.874, 7.54, 15.7], [2.677, 9.126, 15.536], [1.424, -0.195, 15.403], [5.857, 3.819, 15.986], [9.045, 6.777, 16.162], [8.872, 8.08, 20.0], [2.555, 4.516, 15.711], [7.588, 2.543, 12.883], [4.992, 2.862, 17.297], [8.985, 8.541, 18.234], [8.559, 5.767, 18.467], [6.934, 2.044, 19.023], [4.981, 10.319, 11.556], [7.188, 7.501, 19.877], [0.25, 1.974, 18.812], [4.262, 4.514, 15.451], [1.976, 4.293, 14.049], [0.016, 7.315, 19.557], [1.519, 6.457, 12.1], [1.378, 7.83, 17.458], [3.35, 1.911, 17.087], [1.145, 0.43, 13.811], [6.345, 7.666, 17.488], [3.608, 9.611, 19.263], [6.029, 2.626, 14.611], [10.362, -0.371, 16.211], [4.116, 5.425, 12.4], [6.559, 0.651, 16.623], [2.624, 5.729, 13.249], [0.094, 0.561, 17.733], [6.693, 9.876, 18.982]]}, "run_times": ["melt and quench of 2 cells with the learned potential PET-MAD, 64 runs (180 atoms): 3,212 to 9,440 s each on 4 vCPUs (AMD EPYC, Intel Xeon).", "r²SCAN relaxation, 128 runs (180 atoms): 86 to 940 s each on 16 vCPUs (AMD EPYC, Intel Xeon).", "HSE06 single point, 4 runs (180 atoms): 495 to 1,134 s each on 16 vCPUs (AMD EPYC)."]}